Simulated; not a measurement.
{"step": "cyclo[CH2CH2CH2CH2CH]* → cyclo[CH2CH2CH2CHCH]* + H*", "face": "Mo(110)", "about": "Part of a network of reactions for the thermal atomic layer deposition of Mo on itself. The slab was cut from the crystal at rev-vdW-DF2's lattice (a = 3.149 Å), and is 6.7 Å thick, with its lowest 50% of atoms held. In rev-vdW-DF2's tests of this slab with Cl, CO and an adatom, a finer k-mesh than the energies' moved an energy of adsorption by up to 0.03 eV (1.5%), a wider cell (where the site was the same) by 0.02 eV (0.8%), and more held layers by 0.02 eV (0.9%), where the percentages are of those energies' mean size. ", "method": "Plane-wave PAW DFT in our DFT code. rev-vdW-DF2 made the structures and vibrations, from starts that learned potentials proposed, and r²SCAN+rVV10, optB88-vdW and RPBE are single points on those structures. optB88-vdW is close kin to rev-vdW-DF2, so their agreement shows little, and RPBE has no dispersion, so it binds large fragments too weakly. A star marks what is adsorbed. Each fragment is alone in its cell on a clean face, where a film that grows is crowded and rough. Energies are electronic, with no zero-point energy unless they say so. The slab is Mo64, with its lowest 32 atoms held, in a cell of 1.12 nm² by 25 Å, with a dipole correction. Its k-mesh is 2×2 shifted for structures and 3×3 for energies, which are extrapolated from a Gaussian smearing of 0.2 eV. Each energy had a search for lower electronic states. rev-vdW-DF2's also tested for a magnet, and the other methods have spin only where it found one. Wavenumbers are with the slab held still, so by the reduced mass the stretch of a bond to one of its atoms is too low, by up to about half where that atom is much the lighter. Reactants and products are each at their lowest found, and apart, from runs that aren't among those timed here. Atoms count as bonded within 1.22 times the sum of their covalent radii plus 0.1 Å, and hollows of different stacking aren't told apart.", "search": "The learned potential PET-MAD began 18 scans and 40 guesses with the bonds half made, and refined the lowest, which it also tried at 24 other places. Another learned potential climbed from 32 copies of the lowest tops. DFT tried 4 of the lowest paths, and a lower one may exist. Moves between sites and conformers are taken to be faster than the step. One calculator jumped between all these structures, which is the likely cause of any warning on its trajectory's energy.", "known_errors": ["Against 15 barriers of small molecules on Ru, Rh, Ir and NiAl, derived from measurements (three are those of functionals that match molecular beams, one of them RPBE), the mean absolute error was 0.41 eV (46% of the mean size) in rev-vdW-DF2, 0.50 (55%) in r²SCAN+rVV10, 0.35 (39%) in optB88-vdW and 0.16 (18%) in RPBE. On average rev-vdW-DF2 put the 7 from the gas 0.56 eV (77%) too low, the 5 splittings on the surface 0.29 eV (31%) too low and the 3 recombinations 0.28 eV (22%) too high. In rev-vdW-DF2, 29 differences between them of over 0.2 eV (0.87 on average) were 58% off, and 86% had the right sign. So rev-vdW-DF2 missed our pass mark (0.2 eV and 25%, with differences under 50% off and 85% right in sign). RPBE met it. Trends between faces are barely tested. No measured case had a halogen, a precursor or a large ligand, or was on Mo or a silicide.", "A random 162 steps were searched again on PET-MAD alone, about three times as hard and from another seed. In rev-vdW-DF2 its top was over 0.1 eV lower (about 14% of a typical barrier) in 24, and that much higher in 11. Only 10 of the lower ones were converged saddles that lead to the products, and those were at most 0.5 eV lower.", "As a test of the program alone, VASP made r²SCAN+rVV10 single points on the same structures for 1099 steps of smaller fragments without spin. Its barriers differed from our DFT code's by a mean 0.004 eV (0.6% of their mean size), and by at most 0.03."], "outcome": "The top is a saddle that was converged on DFT's forces, with a negative curvature along its mode. DFT relaxations from its two sides gave the structures before and after it. Those could stop at 0.05 eV/Å, so either may be a shelf and no true minimum.", "top_above_the_reactants_eV": {"rev-vdW-DF2": 0.2, "r²SCAN+rVV10": 0.23, "optB88-vdW": 0.25, "RPBE": 0.3, "range": "0.10 eV, 41% of their mean size (0.05 eV without RPBE)"}, "reaction_energy_eV": {"rev-vdW-DF2": -0.63, "r²SCAN+rVV10": -0.69, "optB88-vdW": -0.59, "RPBE": -0.53, "range": "0.16 eV, 26% of their mean size (0.10 eV without RPBE)", "signs": "agree"}, "rates": {"about": "By transition-state theory, at kT/h over the highest in free energy of the top and the two sides, with no tunnelling, diffusion or count of equivalent paths. Where two fragments meet, a constant is per site, and is to be multiplied by both coverages. The adsorbate's atoms vibrate harmonically on a rigid slab, with imaginary modes and those under 50 cm⁻¹ raised to that, which understates the entropy of what is loosely bound.", "°C": [200, 300, 400], "forward": {"rev-vdW-DF2_zero_point_change_to_the_top_eV": -0.14, "rev-vdW-DF2_prefactor_over_the_top_at_300_°C_per_s": "4.5e+12", "log10_rate_constant_per_s": {"rev-vdW-DF2": [11.9, 12.1, 12.3], "r²SCAN+rVV10": [11.6, 11.9, 12.1], "optB88-vdW": [11.5, 11.7, 11.9], "RPBE": [10.9, 11.2, 11.5], "range": [1.0, 0.9, 0.8], "range_without_RPBE": [0.4, 0.4, 0.4]}}, "backward": {"rev-vdW-DF2_zero_point_change_to_the_top_eV": 0.0, "rev-vdW-DF2_prefactor_over_the_top_at_300_°C_per_s": "9.4e+12", "log10_rate_constant_per_s": {"rev-vdW-DF2": [4.1, 5.7, 6.8], "r²SCAN+rVV10": [3.2, 4.9, 6.2], "optB88-vdW": [4.0, 5.6, 6.7], "RPBE": [4.0, 5.6, 6.8], "range": [0.9, 0.8, 0.6], "range_without_RPBE": [0.9, 0.8, 0.6]}}}, "in_rev-vdW-DF2": {"apart": {"cyclo[CH2CH2CH2CH2CH]*": "C to 3 Mo; H to 1 Mo (×3); C to 1 Mo (×2)", "cyclo[CH2CH2CH2CHCH]*": "C to 3 Mo; H to 1 Mo (×2); C to 2 Mo", "H*": "H to 3 Mo"}, "along_the_path": {"before": {"eV_against_the_top_on_the_structures_mesh": -0.21, "parting_C3–H5_Å": 1.17, "bonded": "C to 3 Mo; H to 1 Mo (×3); C to 1 Mo (×2)"}, "top": {"eV_against_the_top_on_the_structures_mesh": 0.0, "parting_C3–H5_Å": 1.53, "bonded": "C to 2 Mo; H to 1 Mo (×3); C to 1 Mo (×2)"}, "after": {"eV_against_the_top_on_the_structures_mesh": -0.56, "parting_C3–H5_Å": 2.49, "bonded": "C to 3 Mo; H to 1 Mo (×2); C to 1 Mo (×2); H to 3 Mo"}}, "at_the_top": {"bonds_to_the_slab_Å": {"C1–Mo(s)": [2.35, 2.4], "H2–Mo(s)": [2.09], "C3–Mo(s)": [2.32], "H5–Mo(s)": [1.81], "C12–Mo(s)": [2.65], "H14–Mo(s)": [2.04]}, "own_bonds_Å": {"C1–H2": 1.14, "C1–C3": 1.49, "C3–C6": 1.53, "C6–C9": 1.53, "C1–C12": 1.54, "C9–C12": 1.53, "C12–H14": 1.14}, "bader_charge_e": -0.64, "bader_charges_e": {"C1": -0.37, "C3": -0.14, "C6": 0.05, "C9": 0.04, "C12": -0.02}, "work_function_eV": {"clean": 4.84, "with_it": 3.98}, "d_band_centre_of_the_bonded_atoms_when_clean_eV": -0.21, "largest_move_of_a_slab_atom_Å": 0.13, "wavenumbers_cm-1": "940i 72 90 134 186 250 288 338 416 533 565 701 791 827 857 889 907 962 981 1016 1042 1078 1107 1147 1175 1197 1220 1253 1275 1292 1414 1431 1494 1706 2482 2486 2777 2928 2938 2977 2994 3004", "structure_Å": "C1 0.00 0.00 1.89; H2 0.89 -0.68 2.09; C3 0.27 1.36 2.43; H4 1.32 1.57 2.68; H5 -0.05 2.60 1.59; C6 -0.74 1.66 3.53; H7 -1.02 2.72 3.60; H8 -0.28 1.38 4.50; C9 -1.92 0.75 3.21; H10 -2.58 1.23 2.46; H11 -2.56 0.52 4.07; C12 -1.28 -0.50 2.60; H13 -0.98 -1.24 3.36; H14 -2.08 -1.08 2.03; Mo(s) 1.11 -1.04 0.04; Mo(s) 0.13 1.55 0.12; Mo(s) -1.68 -1.02 0.03"}}, "run_times": ["a search for a fragment's poses with the learned potential PET-MAD (78 atoms): 581 s on 16 vCPUs (AMD EPYC).", "a search for a step's saddles with the learned potential PET-MAD (78 atoms): 543 s on 16 vCPUs (AMD EPYC).", "rev-vdW-DF2 search for a saddle and its ends in our DFT code, with the learned potential PET-MAD choosing the steps, 2 runs (78 atoms): 450 to 796 s each on 16 vCPUs (AMD EPYC).", "rev-vdW-DF2 relaxation of a slab in our DFT code (64 atoms): 29 s on 16 vCPUs (AMD EPYC).", "rev-vdW-DF2 single point on a slab in our DFT code, with a search for lower electronic states, 3 runs (64 to 78 atoms): 20 to 319 s each on 16 vCPUs (AMD EPYC).", "r²SCAN+rVV10 single point on a slab in our DFT code, with a search for lower electronic states, 2 runs (64 to 78 atoms): 166 to 197 s each on 16 vCPUs (AMD EPYC).", "optB88-vdW single point on a slab in our DFT code, with a search for lower electronic states, 2 runs (64 to 78 atoms): 41 to 85 s each on 16 vCPUs (AMD EPYC).", "RPBE single point on a slab in our DFT code, with a search for lower electronic states, 2 runs (64 to 78 atoms): 45 to 76 s each on 16 vCPUs (AMD EPYC).", "searches for saddles and their ends with a learned potential, and not DFT (78 atoms): 18 s on one shared H100.", "rev-vdW-DF2 force constants of an adsorbate by finite differences in our DFT code, 3 runs (78 atoms): 439 to 700 s each on 16 vCPUs (AMD EPYC)."]}